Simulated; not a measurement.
{"formula": "Sc4Rh2PdCu", "space_group": "R-3m", "property": "relaxed structure and formation energy", "method": {"name": "r²SCAN", "program": "dft", "known_error": "On alloys and other crystals with few anions or none in our tests, it missed measured formation enthalpies by 0.05 eV per atom and volumes by 1.5% on average. Its competing phases and elements may have used any of our builds. Put on one zero, their energies agreed within 0.13 meV per atom in nine of ten, but about one magnetic run in fifty ended in another state."}, "notes": ["A learned potential took the relaxation's first steps, and DFT finished it. No distortion of lower symmetry was looked for, except any that an order of spins or orbitals brings, so the crystal may be unstable against one.", "The hull is built from a list of measured and predicted phases of these elements, in the same method. Most of those were relaxed by a learned potential and then loosely by DFT, which in a few left the potential's cell as it was.", "In our tests the cohesive energies of 22 transition metals missed by 0.4 eV per atom on average, and a compound carries its elements' errors in proportion.", "The states at the Fermi level are averaged over about 0.1 eV.", "A label such as Sc1 counts that element's sites, in the structure's order.", "Our list of phases has no other structure of this formula, so none was compared."], "structure": {"cell": {"a": 4.575, "c": 22.49}, "sites": [["Sc", "6c", 0, 0, 0.1258], ["Sc", "6c", 0, 0, 0.376], ["Rh", "6c", 0, 0, 0.2499], ["Pd", "3a", 0, 0, 0], ["Cu", "3b", 0, 0, 0.5]], "relaxed_in": "r²SCAN", "before_relaxation": {"source": "a calculated one from the Alexandria database", "space_group": "R-3m", "cell": {"a": 4.617, "c": 22.598}, "sites": [["Sc", "6c", 0, 0, 0.1258], ["Sc", "6c", 0, 0, 0.3758], ["Rh", "6c", 0, 0, 0.2499], ["Pd", "3a", 0, 0, 0], ["Cu", "3b", 0, 0, 0.5]]}}, "values": {"formation_energy_eV_per_atom": -0.819, "energy_above_hull_meV_per_atom": 14, "cohesive_energy_eV_per_atom": 5.19, "band_gap_eV": 0.0, "states_at_fermi_level_per_eV_per_atom": 0.55, "unenhanced_sommerfeld_coefficient_mJ_per_K2_per_mol_of_atoms": 1.3, "density_g_per_cm3": 6.79, "volume_Å3_per_atom": 16.98, "magnetic_order": "none", "dimensions_of_bonding": 3, "is_polar": false, "nearest_neighbours_Å": {"Sc–Cu": 2.79, "Sc–Rh": 2.79, "Sc–Pd": 2.81}, "neighbours": {"Sc1": "4 Rh (1 at 2.79 and 3 at 2.81 Å), 3 Cu at 2.80 Å, 1 Pd at 2.83 Å and 6 Sc (3 at 3.22 and 3 at 3.24 Å)", "Sc2": "1 Cu at 2.79 Å, 4 Rh (3 at 2.80 and 1 at 2.84 Å), 3 Pd at 2.81 Å and 6 Sc (3 at 3.24 and 3 at 3.26 Å)", "Rh": "8 Sc at 2.79 to 2.84 Å, 3 Cu at 3.24 Å and 3 Pd at 3.24 Å", "Pd": "8 Sc (6 at 2.81 and 2 at 2.83 Å) and 6 Rh at 3.24 Å", "Cu": "8 Sc (2 at 2.79 and 6 at 2.80 Å) and 6 Rh at 3.24 Å"}, "lowest_mixture_of_other_formulas": [{"formula": "ScRh", "space_group": "Pm-3m", "share_of_atoms": 0.5, "formation_energy_eV_per_atom": -1.075, "structure_is_from": "the Materials Project"}, {"formula": "Sc3Pd2Cu", "space_group": "P4/mmm", "share_of_atoms": 0.333, "formation_energy_eV_per_atom": -0.696, "structure_is_from": "OQMD"}, {"formula": "Sc6PdCu5", "space_group": "Cmmm", "share_of_atoms": 0.167, "formation_energy_eV_per_atom": -0.378, "structure_is_from": "Alexandria"}], "energy_above_that_mixture_meV_per_atom": 14}, "notes_on_the_results": {"notes": ["The formation energy is relative to hcp Sc (ferromagnetic in r²SCAN, unlike the real metal; the moments lower that metal by about 40 meV per Sc atom), fcc Rh, fcc Pd (ferromagnetic in r²SCAN, unlike the real metal; the moments lower that metal by about 10 meV per Pd atom) and fcc Cu.", "No lower state came from starting with parallel or opposed spins."]}, "run_times": {"relaxation_and_ground_state": ["The learned potential PET-MAD, first guess at the structure, which DFT may not use (8 atoms): 13 s on 4 vCPUs (Intel Xeon).", "r²SCAN single point, 9 runs: from 5 s (8 atoms, 256 k-points, light settings) to 34 s (16 atoms, 128 k-points, spin-polarised, light settings) on 4 vCPUs (AMD EPYC), summing to 2.5 min.", "r²SCAN single point, 2 runs (16 atoms, 128 k-points, spin-polarised, light settings): 16 to 20 s each on 16 vCPUs (AMD EPYC).", "r²SCAN relaxation (8 atoms, 256 k-points, 5 steps): 16 s on 4 vCPUs (AMD EPYC).", "r²SCAN single point with band energies (8 atoms, 392 k-points, bands at 154 k-points): 13 s on 4 vCPUs (AMD EPYC).", "Together these used 22 vCPU-minutes."]}}